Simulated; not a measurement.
{"formula": "Sr2CdTeO6", "space_group": "P2_1/c", "property": "electric field gradients and quadrupole couplings", "method": {"name": "r²SCAN", "program": "dft", "known_error": "In our tests on 74 crystals, 83 quadrupole couplings of various elements lay typically 10% from the measured ones, and within 25% four times in five, though small ones can be far off."}, "notes": ["The gradients are for atoms at rest. Vzz is the tensor's principal value of largest size. A coupling is the size of eQVzz/h, for the isotope's tabulated quadrupole moment Q (Stone, IAEA, INDC(NDS)-0833, 2021). A site's number counts its element's sites in the structure's order.", "Spin–orbit coupling is left out, which can move the gradients at and beside Te. In our tests it moved some heavy elements' by next to nothing, and Bi's in Bi₂Se₃ by over half.", "The remaining notes are on the crystal's structure and ground state.", "The gap in r²SCAN is typically 20 to 30% too narrow, by our tests."], "caution": "Some of these results are doubtful; see the notes after them.", "structure": {"cell": {"a": 5.77, "b": 5.847, "c": 10.006, "beta": 125.3}, "sites": [["Sr", "4e", 0.2409, 0.0397, 0.7494], ["Cd", "2a", 0, 0, 0], ["Te", "2d", 0.5, 0, 0.5], ["O", "4e", 0.1927, 0.1903, 0.4613], ["O", "4e", 0.2685, 0.7318, 0.4544], ["O", "4e", 0.351, 0.0253, 0.2711]], "relaxed_in": "r²SCAN", "starting_structure": "a calculated one from the Open Quantum Materials Database"}, "values": {"sites": {"Sr": {"Vzz_1e21_V_per_m2": -4.8, "asymmetry": 0.38, "isotope": "87Sr", "quadrupole_coupling_size_MHz": 35.4, "highest_NQR_line_MHz": 5.82}, "Cd": {"Vzz_1e21_V_per_m2": -1.27, "asymmetry": 0.86}, "Te": {"Vzz_1e21_V_per_m2": 0.64, "asymmetry": 0.52}, "O1": {"Vzz_1e21_V_per_m2": 11.8, "asymmetry": 0.04, "Vzz_axis": "towards a neighbouring Te", "isotope": "17O", "quadrupole_coupling_size_MHz": 7.33, "highest_NQR_line_MHz": 2.2}, "O2": {"Vzz_1e21_V_per_m2": 11.8, "asymmetry": 0.04, "Vzz_axis": "towards a neighbouring Te", "isotope": "17O", "quadrupole_coupling_size_MHz": 7.29, "highest_NQR_line_MHz": 2.19}, "O3": {"Vzz_1e21_V_per_m2": 11.8, "asymmetry": 0.06, "Vzz_axis": "towards a neighbouring Te", "isotope": "17O", "quadrupole_coupling_size_MHz": 7.33, "highest_NQR_line_MHz": 2.2}}}, "ground_state": {"method": "r²SCAN", "program": "dft", "energy_above_hull_meV_per_atom": 0, "magnetic_order": "none"}, "notes_on_the_results": {"notes": ["By Löwdin's projections, O1's p orbital along the axis of Vzz holds 1.51 electrons, and the two across it 1.80 each on average; O2's p orbital along the axis of Vzz holds 1.51 electrons, and the two across it 1.80 each on average; O3's p orbital along the axis of Vzz holds 1.51 electrons, and the two across it 1.80 each on average. These counts move charge from anions to cations, so they compare only between sites with like neighbours, and to about 0.03 electron. In our tests such counts followed large changes of a gradient, but not always those of about 10%.", "Where the asymmetry is near 1, Vzz's sign and axis say little."]}, "run_times": {"this_property": ["r²SCAN single point with electric field gradients (20 atoms, 150 k-points): 9 s on 16 vCPUs (AMD EPYC).", "r²SCAN single point (20 atoms, 150 k-points): 14 s on 16 vCPUs (AMD EPYC).", "Together these used 6.1 vCPU-minutes."]}}